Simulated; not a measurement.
{"formula": "LaY5N6", "space_group": "C2/m", "property": "band gap", "method": {"name": "HSE06, without phonons or spin–orbit coupling, but for the values that name the coupling", "program": "dft", "known_error": "In our tests on 150 semiconductors to which it gave 1 to 4 eV, HSE06 missed the measured gap by 0.3 eV on average, and was up to about 1 eV too narrow in ionic ones."}, "notes": ["Coordinates of k are in the reciprocal axes of the conventional cell."], "values": {"band_gap_eV": 1.08, "gap_type": "indirect", "valence_top_at": "Γ", "conduction_bottom_at": "zone-boundary point k = (0, 1, 0)", "least_direct_gap_eV": 1.27, "least_direct_gap_at": "zone-boundary point k = (0.5, 0.5, −0.5)", "band_gap_with_spin_orbit_eV": 1.07}, "structure": {"cell": {"a": 6.088, "b": 10.545, "c": 6.08, "beta": 109.48}, "sites": [["La", "2a", 0, 0, 0], ["Y", "2d", 0, 0.5, 0.5], ["Y", "4g", 0, 0.3336, 0], ["Y", "4h", 0, 0.1687, 0.5], ["N", "4i", 0.2591, 0, 0.7449], ["N", "8j", 0.243, 0.328, 0.7453]], "relaxed_in": "r²SCAN", "starting_structure": "a calculated one from the Alexandria database"}, "ground_state": {"method": "r²SCAN", "program": "dft", "energy_above_hull_meV_per_atom": 35, "band_gap_eV": 0.59, "magnetic_order": "none"}, "notes_on_the_results": {"notes": ["The gap with spin–orbit coupling is HSE06's, less the 0.01 eV that the coupling takes from the gap in r²SCAN on this structure."]}, "run_times": {"this_property": ["HSE06 single point with band energies (12 atoms, 100 k-points, bands at 3 k-points): 39 s on 16 vCPUs (AMD EPYC).", "r²SCAN+SOC single point with band energies (12 atoms, 100 k-points, with a search for the band edges over many further k-points): 16 s on 16 vCPUs (AMD EPYC).", "Together these used 15 vCPU-minutes.", "Of these, the runs added for a study of the band edges with spin–orbit coupling (methods run: r²SCAN+SOC) used 4.3 vCPU-minutes.", "A calculation may also rest on runs that weren't added for it."]}}